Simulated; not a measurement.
{"formula": "CrCoPt2", "space_group": "I4/mmm", "property": "plasma frequency and Fermi velocity", "method": {"name": "r²SCAN", "program": "The DFT code and BoltzTraP2 26.3.1", "known_error": "In our tests on 28 metals, its plasma frequencies missed the measured ones by 13% in the median and were mostly too high, most of all in the magnets Fe and FeSn, at 1.7 and 2.6 times the measured."}, "notes": ["BoltzTraP2 interpolated the bands from 2035 irreducible k-points. The sums over the Fermi surface are at 300 K, without spin–orbit coupling, averaged over magnetic domains. The plasma frequency is Drude's, unscreened. All electrons are taken to have one mean free path λ, which isn't calculated. Correlations that make electrons heavier are left out.", "These are the figures of the magnetic order that is given, and can change much with that order.", "The remaining notes are on the crystal's structure and ground state.", "r²SCAN puts the magnetic metals Cr, Fe and Co too low in energy beside many of their compounds, so one that has been made can seem unstable, most of all where that element is among its competing phases.", "r²SCAN can give a metal moments that are too large, or that the real one lacks, and can choose the wrong order."], "caution": "The crystal's structure or ground state is in some doubt; see the notes after the results.", "structure": {"cell": {"a": 3.842, "c": 7.513}, "sites": [["Cr", "2a", 0, 0, 0], ["Co", "2b", 0, 0, 0.5], ["Pt", "4d", 0, 0.5, 0.25]], "relaxed_in": "r²SCAN", "starting_structure": "a calculated one from the Alexandria database"}, "values": {"plasma_frequency_eV": 4.07, "rms_fermi_velocity_1e5_m_per_s": 3.16, "resistivity_times_mean_free_path_1e-16_ohm_m2": 10.7, "lowest_plasma_frequency_eV": 2.82, "highest_plasma_frequency_eV": 4.57, "resistivity_times_mean_free_path_along_best_axis_1e-16_ohm_m2": 9.17, "resistivity_times_mean_free_path_along_worst_axis_1e-16_ohm_m2": 16.4}, "ground_state": {"method": "r²SCAN", "program": "dft", "energy_above_hull_meV_per_atom": 58, "magnetic_order": "antiferromagnetic", "kind_of_order_is_decided_in_this_method": false}, "notes_on_the_results": {"notes": ["The plasma frequency is 4.57 eV in the ab plane and 2.82 along c, with a root mean square of 4.07. On their own k-mesh, these sums have 0.88 states per eV and atom at the Fermi level.", "The resistivity times λ is 9.17 × 10⁻¹⁶ Ω m² in the ab plane and 16.4 along c, with a harmonic mean of 10.7.", "The remaining notes are on the crystal's structure and ground state.", "Another structure of this formula, one from the Materials Project in space group P4/mmm, lies 12 meV per atom below the crystal.", "The magnetic order is undecided, since the lowest states are too close to rank with confidence.", "In its magnetic order, a distortion strains the crystal by up to 0.2%, which is averaged out in the structure that is given."]}, "run_times": {"this_property": ["r²SCAN single point with band energies, 11 runs (8 atoms, 1,944 k-points, spin-polarised): from 48 s (bands at 124 k-points) to 79 s (bands at 509 k-points) on 16 vCPUs (Intel Xeon), summing to 11 min.", "BoltzTraP2, band interpolation and Boltzmann transport, 4 runs (8 atoms, 14 bands): from 8 s (810 irreducible k-points) to 24 s (2,035 irreducible k-points) on 4 vCPUs (AMD EPYC), summing to 53 s.", "Together these used 3.0 vCPU-hours."]}}